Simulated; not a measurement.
{"formula": "Pt2AgZn6", "space_group": "C2/m", "property": "plasma frequency and Fermi velocity", "method": {"name": "r²SCAN", "program": "The DFT code and BoltzTraP2 26.3.1", "known_error": "In our tests on 28 metals, its plasma frequencies missed the measured ones by 13% in the median and were mostly too high, most of all in the magnets Fe and FeSn, at 1.7 and 2.6 times the measured."}, "notes": ["BoltzTraP2 interpolated the bands from 3946 irreducible k-points. The sums over the Fermi surface are at 300 K, without spin–orbit coupling. The plasma frequency is Drude's, unscreened. All electrons are taken to have one mean free path λ, which isn't calculated. Correlations that make electrons heavier are left out."], "values": {"plasma_frequency_eV": 6.72, "rms_fermi_velocity_1e5_m_per_s": 9.17, "resistivity_times_mean_free_path_1e-16_ohm_m2": 10.7, "lowest_plasma_frequency_eV": 6.23, "highest_plasma_frequency_eV": 7.52, "resistivity_times_mean_free_path_along_best_axis_1e-16_ohm_m2": 8.97, "resistivity_times_mean_free_path_along_worst_axis_1e-16_ohm_m2": 12.2}, "structure": {"cell": {"a": 8.545, "b": 3.864, "c": 8.176, "beta": 106.68}, "sites": [["Pt", "4i", 0.3193, 0, 0.7644], ["Ag", "2a", 0, 0, 0], ["Zn", "4i", 0.0062, 0, 0.3333], ["Zn", "4i", 0.3353, 0, 0.4425], ["Zn", "4i", 0.3366, 0, 0.112]], "relaxed_in": "r²SCAN", "starting_structure": "a calculated one from the Alexandria database"}, "ground_state": {"method": "r²SCAN", "program": "dft", "energy_above_hull_meV_per_atom": 56, "magnetic_order": "none"}, "notes_on_the_results": {"notes": ["The plasma frequency is 7.52 eV at 15° from [10−1], 6.31 at 17° from [101] and 6.23 along b, with a root mean square of 6.72. On their own k-mesh, these sums have 0.29 states per eV and atom at the Fermi level.", "The resistivity times λ is 8.97 × 10⁻¹⁶ Ω m² at 16° from a, 11.6 at 16° from the normal to the ab plane and 12.2 along b, with a harmonic mean of 10.7."]}, "run_times": {"this_property": ["r²SCAN single point with band energies, 9 runs (9 atoms, 384 k-points): from 11 s (bands at 432 k-points) to 25 s (bands at 1,315 k-points) on 16 vCPUs (AMD EPYC), summing to 2.9 min.", "BoltzTraP2, band interpolation and Boltzmann transport, 3 runs (9 atoms, 6 bands): from 12 s (164 irreducible k-points) to 16 s (1,214 irreducible k-points) on 4 vCPUs (AMD EPYC), summing to 41 s.", "BoltzTraP2, band interpolation and Boltzmann transport (9 atoms, 6 bands, 3,946 irreducible k-points): 43 s on 32 vCPUs (AMD EPYC).", "Together these used 72 vCPU-minutes."]}}